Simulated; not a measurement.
{"formula": "Tl2PdBr3F", "space_group": "Amm2", "property": "orbital make-up of the electronic states", "method": {"name": "r²SCAN+rVV10, with Löwdin's projections of the states", "program": "our DFT code", "known_error": "In our tests on 61 crystals, our DFT code and VASP agreed within 0.05 eV on a centre and 1 point on a share nine times in ten, but another choice of orbitals often changes a share by 10 to 60% of itself, and typically moves a centre by 0.1 eV, or by 0.3 for an early metal's d and 0.7 for a metal's p."}, "notes": ["Our DFT code projects the states on free atoms' orbitals, made orthogonal by Löwdin's method, and our own script averages over energy, so counts and shares are approximate.", "A shell's centre is the mean energy of the middle 80% of its filled states, over all its element's atoms, and its marks are the means around their 10% and 90% points. Its count includes its share of the bonds, so a formally empty shell has one too.", "What a shell has below the lowest energy that is counted, as in the 2s bands of N, O and F, is left out, so its count can be short.", "Energies are from the valence-band top, and states are counted down to −12 eV, or −17 for Tl 6s. A shell may have gaps between its marks, so its centre is a mean and needn't be a level. Weight in a distant band can pull a mark far out, and the centre too.", "The shares of the highest filled and the lowest empty state are means over any states that are degenerate with them. Those within 0.3 eV can differ, since a flatter band nearby can outweigh that state.", "The rest of the states lies in shells that aren't named, such as most elements' outer s, or in no orbital, as between the atoms. Most metals' empty p shells aren't projected on, so their neighbours' counts and shares take in part of that weight.", "These states are calculated without spin–orbit coupling, which would split Br 4p and Tl 6p."], "caution": "The crystal's structure or ground state is in some doubt; see the notes after the results.", "structure": {"cell": {"a": 4.049, "b": 8.909, "c": 10.905}, "sites": [["Tl", "4d", 0, 0.2063, 0], ["Pd", "2b", 0.5, 0, 0.247], ["Br", "2b", 0.5, 0, 0.4662], ["Br", "4e", 0.5, 0.225, 0.7448], ["F", "2b", 0.5, 0, 0.0601]], "relaxed_in": "r²SCAN+rVV10", "starting_structure": "a calculated one, made by putting other elements into a structure from the Materials Project or the Crystallography Open Database and relaxing it with the learned potential PET-OMat"}, "values": {"filled_shells": {"Tl 6s": {"electrons_per_atom": 1.9, "centre_eV": -3.83, "lower_mark_eV": -5.8, "upper_mark_eV": -1.1}, "Tl 6p": {"electrons_per_atom": 0.6, "centre_eV": -3.09, "lower_mark_eV": -5.4, "upper_mark_eV": -1.1}, "Pd 4d": {"electrons_per_atom": 8.8, "centre_eV": -2.04, "lower_mark_eV": -4.8, "upper_mark_eV": -0.7}, "Br 4p": {"electrons_per_atom": 5.3, "centre_eV": -2.54, "lower_mark_eV": -4.6, "upper_mark_eV": -0.9}, "F 2p": {"electrons_per_atom": 5.6, "centre_eV": -4.4, "lower_mark_eV": -5.7, "upper_mark_eV": -2.0}}, "shares_within_0.3_eV_of_the_valence_band_top_percent": {"Br 4p": 47, "Tl 6s": 25, "Pd 4d": 20, "F 2p": 5, "Tl 6p": 2, "the rest": 1}, "shares_within_0.3_eV_of_the_conduction_band_bottom_percent": {"Pd 4d": 47, "Br 4p": 35, "F 2p": 6, "Tl 6p": 4, "Tl 6s": 1, "the rest": 7}, "shares_of_the_highest_filled_state_percent": {"Br 4p": 47, "Tl 6s": 29, "Pd 4d": 17, "F 2p": 6}, "shares_of_the_lowest_empty_state_percent": {"Pd 4d": 47, "Br 4p": 28, "Tl 6p": 8, "F 2p": 6, "Tl 6s": 2, "the rest": 9}}, "ground_state": {"method": "r²SCAN+rVV10", "program": "our DFT code", "energy_above_hull_meV_per_atom": 21, "magnetic_order": "none"}, "notes_on_the_results": {"notes": ["The remaining notes are on the crystal's structure and ground state.", "In our tests on compounds of Rh, Ir, Pd, Pt or Au with oxygen or a halogen, so narrow a gap in r²SCAN+rVV10 was typically 45 to 65% narrower than HSE06's, which may itself be too wide."]}, "run_times": {"this_property": ["Our DFT code, r²SCAN+rVV10 single point with density of states (7 atoms, 175 k-points, 896-point k-mesh for the density of states): 21 s on 16 vCPUs (Intel Xeon)."]}}